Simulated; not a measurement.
{"formula": "ZrIrSb", "space_group": "F-43m", "property": "phonon spectrum", "method": {"name": "harmonic phonons by finite displacements in r²SCAN", "program": "The DFT code for the forces and phonopy 4.13 for the interpolation, with our own scripts for the force constants and sums", "known_error": "In our tests of r²SCAN on insulators without moments, the highest optical frequency at Γ, without any longitudinal shift, was typically 1.3% from the measured one (91 crystals) and the entropy at 298 K 1.2% (62), with nine in ten within about 6 and 4%, but one soft polar mode was 30% too low."}, "notes": ["The force constants are from frozen waves at 8 distinct wavevectors, on a superlattice that is at least 17 Å across.", "The LO–TO splitting is from Born charges and ε∞ found by perturbation theory with r²SCAN.", "The optical frequencies at Γ are without the shift of the longitudinal modes.", "The sums over the modes are given whether or not the crystal survives to each temperature, and leave out anharmonicity and thermal expansion.", "An instability between the calculated wavevectors could be missed, as could a weak one to a uniform strain.", "The Debye temperature is that of a Debye spectrum with the same mean frequency, and can lie far from the usual one, which rests on the sound waves.", "The dispersion's lines are in the reciprocal axes of the conventional cell, and run from Γ up to the wave that doubles the primitive cell. A point with * is interpolated, which is least sure for the lowest branches, and can make a real mode imaginary. At ζ = 0 the longitudinal modes have their shift for that direction.", "The values leave out spin–orbit coupling.", "The remaining notes are on the crystal's structure and ground state.", "The gap in r²SCAN is typically 20 to 30% too narrow, by our tests.", "With spin–orbit coupling a gap in r²SCAN is usually too narrow, so it needn't be nearer the real one than the gap without."], "values": {"has_imaginary_modes": false, "highest_frequency_cm-1": 241, "optical_frequencies_at_gamma_cm-1": [169, 169, 169, 202, 202, 202], "highest_longitudinal_frequency_at_gamma_cm-1": 225, "frequencies_at_zone_boundary_cm-1": {"L": [92, 92, 146, 165, 165, 171, 196, 196, 228], "X": [109, 109, 120, 138, 138, 157, 223, 223, 239]}, "dispersion_cm-1": {"(ζ, 0, 0)": {"ζ = 0": [0, 0, 0, 169, 169, 182, 202, 202, 225], "ζ = 1/4*": [35, 35, 64, 167, 167, 176, 206, 206, 226], "ζ = 1/2": [68, 68, 115, 157, 160, 160, 213, 213, 229], "ζ = 3/4*": [95, 95, 132, 147, 148, 148, 220, 220, 235], "ζ = 1": [109, 109, 120, 138, 138, 157, 223, 223, 239]}, "(ζ, ζ, 0)": {"ζ = 0": [0, 0, 0, 169, 169, 182, 202, 202, 225], "ζ = 1/4*": [48, 49, 87, 164, 170, 177, 197, 209, 228], "ζ = 1/2": [87, 95, 128, 150, 163, 171, 196, 215, 233], "ζ = 3/4*": [107, 118, 123, 136, 145, 161, 212, 218, 240], "ζ = 1": [109, 109, 120, 138, 138, 157, 223, 223, 239]}, "(ζ, ζ, ζ)": {"ζ = 0": [0, 0, 0, 169, 169, 182, 202, 202, 225], "ζ = 1/8*": [30, 30, 56, 169, 169, 181, 202, 202, 227], "ζ = 1/4": [59, 59, 103, 168, 168, 177, 200, 200, 230], "ζ = 3/8*": [82, 82, 135, 166, 166, 173, 198, 198, 230], "ζ = 1/2": [92, 92, 146, 165, 165, 171, 196, 196, 228]}}, "density_of_states": {"bin_width_cm-1": 20, "percent_of_modes": [0, 1, 2, 3, 9, 9, 13, 14, 16, 4, 16, 12, 1]}, "mean_frequency_cm-1": 159, "mean_frequency_by_element_cm-1": {"Zr": 193, "Ir": 128, "Sb": 156}, "debye_temperature_of_the_mean_frequency_K": 305, "widest_gap_cm-1": 12, "branch_groups": [{"branches": 6, "range_cm-1": [0, 182], "kinetic_energy_percent": {"Ir": 46, "Sb": 41, "Zr": 13}}, {"branches": 3, "range_cm-1": [194, 241], "kinetic_energy_percent": {"Zr": 73, "Sb": 18}}], "zero_point_energy_meV_per_atom": 29.5, "vibrational_free_energy_meV_per_atom": {"50 K": 29, "100 K": 26, "200 K": 7, "298 K": -23, "600 K": -158, "1000 K": -397}, "vibrational_entropy_J_per_K_mol_atoms": {"50 K": 2.8, "100 K": 10.9, "200 K": 24.6, "298 K": 33.8, "600 K": 50.7, "1000 K": 63.3}, "isochoric_heat_capacity_J_per_K_mol_atoms": {"50 K": 6.9, "100 K": 16.4, "200 K": 22.2, "298 K": 23.7, "600 K": 24.6, "1000 K": 24.8}, "isochoric_specific_heat_at_298_K_J_per_g_K": 0.175, "mean_on_site_force_constant_N_per_m": {"Zr": 211, "Ir": 204, "Sb": 186}, "rms_displacement_along_one_axis_at_298_K_Å": {"Zr": 0.059, "Ir": 0.06, "Sb": 0.062}, "rms_displacement_along_one_axis_at_0_K_Å": {"Zr": 0.033, "Ir": 0.028, "Sb": 0.031}}, "measured": ["Measured: Debye temperature 297 K (polycrystal, 97% dense, from elastic constants, from ultrasonic sound speeds)."], "structure": {"cell": {"a": 6.33}, "sites": [["Zr", "4a", 0, 0, 0], ["Ir", "4c", 0.25, 0.25, 0.25], ["Sb", "4b", 0.5, 0.5, 0.5]], "relaxed_in": "r²SCAN", "starting_structure": "a calculated one, made by putting other elements into a structure from the Materials Project or the Crystallography Open Database and relaxing it with the learned potential PET-OMat"}, "ground_state": {"method": "r²SCAN", "program": "dft", "energy_above_hull_meV_per_atom": 0, "magnetic_order": "none"}, "notes_on_the_results": {"notes": ["The zone's boundary is listed only where a wave doubles the cell. The softest mode there has 73% of its kinetic energy on Ir and 18% on Sb, and moves the atoms mostly across the wavevector. Ir moves furthest."]}, "run_times": {"this_property": ["r²SCAN single point, 8 runs: from 6 s (3 atoms, 8×8×8 k-mesh) to 33 s (6 atoms, 256 k-points) on 4 vCPUs (AMD EPYC), summing to 3.0 min.", "r²SCAN single point, 16 runs (12 atoms, 128 k-points): 14 to 21 s each on 16 vCPUs (AMD EPYC), summing to 4.4 min.", "r²SCAN DFPT permittivity and Born charges with their ground state (3 atoms, 6×6×6 k-mesh, further k-points of its own for the field's response): 14 s on 4 vCPUs (AMD EPYC).", "phonopy, phonon spectrum and thermal properties from given force constants (3 atoms): 2 s on 4 vCPUs (Intel Xeon).", "phonopy, phonon density of states from given force constants (3 atoms): 2 s on 4 vCPUs (Intel Xeon).", "phonopy, phonon dispersion from given force constants (3 atoms): 1 s on 4 vCPUs (Intel Xeon).", "Together these used 84 vCPU-minutes."]}}